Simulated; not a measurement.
{"material": "amorphous SiO₂/largely crystalline HfO₂ with an oxide layer of Ga, at 3.6×10¹⁴ cations/cm²", "family": "thinner and thicker dipole layers between amorphous silica and largely crystalline hafnia", "design": {"dopant": "Ga", "codopant": null, "share": 50, "cations": 4}, "added_cations_1e14_per_cm2": {"Ga": 3.63}, "method": "Learned potentials made this structure. NEP89 quenched the two films, and PET-MAD relaxed them, and then, with every mass set to 25 u, melted the middle of the stack at 5000 K, held it at 3200 K for 4.5 ps, cooled it to 1400 K in 9 ps and then to 100 K, and relaxed it. r²SCAN at 500 eV (PAW, Γ point, dipole correction) then relaxed it for up to 12 steps, towards 0.12 eV/Å. Atoms tagged 0 stayed where the potentials put them, and those tagged 2 moved as one body. The undoped stacks' and crystalline oxides' values were calculated beforehand in the DFT code, with the same PAW files. A threshold shift is the vacuum step of a blank, which is the same stack with a layer of HfO₂, less this stack's. The blank's layer has as many cations as this one. What HSE06 adds to the blank is taken from a blank with eight. No cell was tested for whether bonds still join the silica to the hafnia.", "check_against_measurements": "At this dose the method failed its check. With La, Al and Y, mean shifts from the blank were 0.165 V off, where predicting no shift gives 0.166, though the three came out in the measured order. From the stack with no layer, which wasn't the check's zero, they were 0.05 V off. The measured values were interpolated or scaled from other doses, and the other elements and quantities are unchecked at this one. No measured shift was compared for Ga.", "limits": "There is no silicon channel, gate metal or fixed charge, and the layer was put at the interface by hand. The potentials have no explicit long-range electrostatics. PET-MAD's energies favour large dipoles more than r²SCAN's do, so it probably exaggerates differences between layers. The slab's free faces can set its gap. The melt's height is fixed by an assumed volume for each oxide, which the added thickness mostly repeats.", "note": "This is one small glass. Its step scatters from glass to glass by 0.6 to 1.2 V, depending on the layer, so only the mean of many is a prediction. A state's shares are as the DFT code divides it among the atoms, and another division would give other shares.", "zero_of_the_shifts": "The blank only adds HfO₂ to HfO₂, which should shift nothing, yet its vacuum step lies 0.21 ± 0.05 V from that of the stack with no layer, for an unknown cause. So the zero of these shifts is unsure by about that much, and those from the blank were mostly more negative than the measured ones.", "threshold_shift_of_all_cells_V": {"mean": 0.1, "standard_error": 0.074, "cells": 126, "mean_from_the_stack_with_no_layer": 0.311}, "r2SCAN": {"vacuum_step_hafnia_less_silica_eV": -1.635, "slab_gap_eV": 4.175, "highest_filled_state_shares": {"O": 0.95, "Si": 0.02, "Hf": 0.02, "Ga": 0.01}, "lowest_empty_state_shares": {"O": 0.47, "Si": 0.01, "Hf": 0.35, "Ga": 0.17}, "threshold_shift_V": 0.957, "largest_force_left_eV_per_angstrom": 0.117, "dopants": {"Ga": {"effective_coordination_number": 4.01, "oxygen_bond_angstrom": 1.869, "share_of_its_oxygens_on_Si": 0.19, "share_of_its_oxygens_on_Hf": 0.81}}, "Si_O_Si_bridges": 46, "oxygens_on_one_Si": 4, "O_O_bonds": 0}, "structure_from_the_learned_potentials": {"cell_angstrom": [10.5, 10.5, 28.0], "elements": "O Si O Si O O O O O O Si O Si O O O O Si O Si O O O Si O O Si O O O O Si Si Si O O Si O Si O O O O O O O Si Si Si O Si O Si Si O Si O O O O Si O Si Si O O O O O O Si O O Hf O O O O O O O Hf O O Hf O O Hf Hf Hf Hf O O O O O Hf O O O O O Hf O Hf Hf Hf O Hf O Hf Hf O O O Hf O Hf Hf O O O O Hf O O O O O O Hf O O Hf O O Hf O O Hf Hf O O O O Ga O O Ga Ga O O O Ga", "tags": "1000110001011011010110111001100111110001110011100010011110000100000001001121121222111222111222112121122121211221121121122122122221122211211222111111111111", "positions_angstrom": [[1.195, 2.837, 10.754], [8.499, 0.38, 6.674], [6.005, 5.307, 8.266], [9.253, 5.872, 7.209], [7.166, 2.15, 12.237], [7.003, 3.771, 10.141], [2.183, 1.842, 8.454], [8.112, 10.235, 8.117], [0.698, 2.908, 6.534], [6.151, 9.039, 9.556], [9.8, 2.844, 7.381], [9.84, 6.11, 10.843], [0.989, 1.759, 9.574], [5.594, 0.103, 7.647], [3.091, 3.715, 12.331], [9.131, 0.555, 11.415], [1.512, 9.627, 8.123], [6.484, 8.574, 11.063], [10.091, 1.973, 8.718], [9.104, 7.314, 10.071], [4.412, 4.047, 10.05], [7.318, 10.379, 5.662], [6.845, 1.003, 9.97], [4.199, 4.579, 11.573], [6.929, 9.86, 11.974], [7.854, 5.862, 6.376], [1.434, 7.113, 6.359], [0.569, 9.65, 12.596], [3.574, 6.058, 11.467], [1.994, 0.681, 6.094], [9.397, 4.352, 7.747], [1.84, 9.304, 13.565], [10.376, 10.022, 11.194], [1.506, 3.305, 12.288], [2.706, 8.15, 12.759], [5.126, 8.021, 11.725], [5.011, 2.874, 6.459], [5.503, 6.865, 6.158], [4.252, 7.87, 6.166], [7.646, 7.459, 10.838], [2.854, 10.486, 13.965], [0.955, 0.332, 10.314], [9.069, 6.907, 8.472], [4.816, 9.271, 5.45], [9.886, 8.714, 10.345], [5.686, 4.459, 12.306], [7.068, 3.717, 11.768], [2.5, 8.381, 8.515], [2.096, 2.129, 6.85], [8.59, 2.023, 6.651], [3.549, 7.664, 11.474], [5.71, 4.23, 5.878], [5.738, 3.947, 9.142], [9.698, 5.444, 12.315], [8.339, 4.517, 12.332], [7.534, 0.785, 11.437], [9.614, 6.55, 13.484], [1.685, 7.072, 7.979], [0.053, 6.23, 6.241], [9.991, 10.393, 6.368], [1.025, 9.971, 6.593], [4.288, 2.492, 14.872], [6.66, 10.376, 8.829], [6.28, 5.552, 6.665], [3.852, 8.416, 7.633], [5.303, 1.534, 5.577], [3.381, 3.003, 6.425], [5.571, 2.79, 8.003], [1.128, 8.597, 5.764], [1.342, 2.282, 13.503], [5.718, 0.02, 6.024], [2.946, 6.941, 5.674], [1.123, 2.487, 18.695], [6.301, 6.486, 18.458], [6.368, 9.134, 20.73], [3.034, 4.746, 17.024], [8.091, 2.483, 18.698], [6.366, 3.888, 20.731], [4.478, 2.339, 18.126], [8.119, 3.562, 22.542], [8.118, 8.813, 22.543], [4.616, 5.002, 21.025], [1.19, 5.206, 18.841], [2.861, 10.052, 16.97], [9.86, 1.287, 18.4], [9.867, 9.136, 20.726], [1.125, 1.119, 22.49], [8.117, 10.25, 21.016], [1.069, 3.806, 17.154], [2.734, 1.164, 18.304], [6.353, 6.093, 15.21], [9.87, 1.161, 20.535], [4.619, 1.119, 22.489], [2.864, 3.889, 20.732], [4.608, 10.455, 18.835], [9.81, 2.626, 16.815], [4.618, 10.249, 21.017], [4.668, 7.778, 18.695], [1.115, 3.559, 22.55], [6.097, 7.601, 16.41], [1.17, 7.695, 18.413], [6.367, 6.412, 20.54], [2.867, 7.665, 22.121], [8.025, 5.226, 18.824], [2.867, 2.412, 22.117], [4.675, 3.453, 16.456], [9.868, 2.415, 22.118], [4.52, 5.428, 14.841], [0.963, 9.03, 16.882], [1.113, 8.812, 22.544], [1.117, 5.0, 21.024], [9.9, 6.592, 18.39], [8.061, 7.726, 18.374], [2.87, 1.166, 20.529], [9.717, 10.162, 16.98], [2.945, 6.366, 18.444], [4.613, 3.56, 22.545], [8.151, 3.853, 17.194], [4.626, 9.071, 17.234], [9.87, 3.884, 20.73], [8.11, 1.122, 22.487], [2.215, 2.162, 16.444], [1.123, 6.372, 22.493], [1.116, 10.252, 21.016], [1.052, 10.453, 18.784], [2.872, 6.415, 20.537], [2.866, 9.14, 20.735], [9.867, 6.411, 20.54], [8.119, 6.371, 22.495], [6.171, 5.046, 16.902], [6.363, 1.305, 18.347], [6.366, 1.162, 20.531], [4.618, 8.809, 22.543], [6.368, 7.663, 22.122], [0.519, 4.555, 12.535], [6.578, 2.569, 16.679], [9.868, 7.668, 22.119], [3.178, 7.416, 16.611], [9.89, 5.055, 17.11], [6.365, 2.414, 22.115], [8.119, 5.001, 21.022], [4.618, 6.369, 22.499], [6.435, 10.136, 17.029], [9.944, 7.533, 16.51], [4.654, 5.292, 18.968], [8.104, 9.332, 17.49], [8.14, 5.252, 15.346], [1.174, 5.318, 15.347], [2.676, 1.68, 14.593], [9.952, 6.146, 15.23], [8.105, 0.036, 18.93], [1.255, 8.694, 14.946], [2.905, 8.26, 10.088], [2.866, 5.975, 15.455]]}, "structure_after_r2SCAN": {"cell_angstrom": [10.5, 10.5, 28.0], "elements": "O Si O Si O O O O O O Si O Si O O O O Si O Si O O O Si O O Si O O O O Si Si Si O O Si O Si O O O O O O O Si Si Si O Si O Si Si O Si O O O O Si O Si Si O O O O O O Si O O Hf O O O O O O O Hf O O Hf O O Hf Hf Hf Hf O O O O O Hf O O O O O Hf O Hf Hf Hf O Hf O Hf Hf O O O Hf O Hf Hf O O O O Hf O O O O O O Hf O O Hf O O Hf O O Hf Hf O O O O Ga O O Ga Ga O O O Ga", "tags": "1000110001011011010110111001100111110001110011100010011110000100000001001121121222111222111222112121122121211221121121122122122221122211211222111111111111", "positions_angstrom": [[1.174, 2.868, 10.672], [8.499, 0.38, 6.674], [6.005, 5.307, 8.266], [9.253, 5.872, 7.209], [7.049, 2.093, 12.26], [6.99, 3.754, 10.145], [2.183, 1.842, 8.454], [8.112, 10.235, 8.117], [0.698, 2.908, 6.534], [6.161, 9.024, 9.541], [9.8, 2.844, 7.381], [9.846, 6.155, 10.815], [0.98, 1.742, 9.552], [5.594, 0.103, 7.647], [3.105, 3.599, 12.28], [9.072, 0.588, 11.403], [1.512, 9.627, 8.123], [6.436, 8.535, 11.05], [10.091, 1.973, 8.718], [9.04, 7.317, 10.054], [4.45, 3.974, 10.093], [7.318, 10.379, 5.662], [6.797, 0.991, 9.98], [4.203, 4.526, 11.597], [6.905, 9.808, 11.969], [7.854, 5.862, 6.376], [1.434, 7.113, 6.359], [0.387, 9.481, 12.499], [3.616, 5.994, 11.374], [1.994, 0.681, 6.094], [9.397, 4.352, 7.747], [1.591, 9.01, 13.479], [10.272, 10.02, 11.126], [1.504, 3.283, 12.199], [2.542, 7.941, 12.673], [5.058, 8.025, 11.711], [5.011, 2.874, 6.459], [5.503, 6.865, 6.158], [4.252, 7.87, 6.166], [7.581, 7.393, 10.837], [2.59, 10.185, 13.918], [0.914, 0.332, 10.327], [9.069, 6.907, 8.472], [4.816, 9.271, 5.45], [9.731, 8.77, 10.238], [5.727, 4.457, 12.39], [7.09, 3.645, 11.756], [2.5, 8.381, 8.515], [2.096, 2.129, 6.85], [8.59, 2.023, 6.651], [3.504, 7.593, 11.441], [5.71, 4.23, 5.878], [5.738, 3.947, 9.142], [9.716, 5.366, 12.216], [8.491, 4.276, 12.167], [7.471, 0.748, 11.445], [9.397, 6.33, 13.446], [1.685, 7.072, 7.979], [0.053, 6.23, 6.241], [9.991, 10.393, 6.368], [1.025, 9.971, 6.593], [4.02, 2.292, 14.726], [6.66, 10.376, 8.829], [6.28, 5.552, 6.665], [3.852, 8.416, 7.633], [5.303, 1.534, 5.577], [3.381, 3.003, 6.425], [5.571, 2.79, 8.003], [1.128, 8.597, 5.764], [1.219, 2.199, 13.34], [5.718, 0.02, 6.024], [2.946, 6.941, 5.674], [0.63, 1.694, 18.39], [5.804, 5.682, 18.142], [5.879, 8.289, 20.458], [2.56, 4.207, 16.702], [7.682, 1.678, 18.424], [5.876, 3.042, 20.459], [4.033, 1.532, 18.115], [7.629, 2.716, 22.27], [7.629, 7.968, 22.271], [4.127, 4.157, 20.753], [0.721, 4.398, 18.573], [2.442, 9.413, 16.743], [9.397, 0.523, 18.118], [9.378, 8.29, 20.454], [0.635, 0.274, 22.218], [7.627, 9.405, 20.745], [0.581, 3.136, 16.892], [2.281, 0.433, 18.091], [5.774, 5.403, 14.829], [9.381, 0.316, 20.264], [4.129, 0.274, 22.217], [2.375, 3.043, 20.46], [4.178, 9.608, 18.595], [9.366, 1.915, 16.522], [4.129, 9.404, 20.746], [4.17, 6.954, 18.399], [0.626, 2.714, 22.278], [5.591, 6.858, 16.134], [0.68, 6.918, 18.268], [5.878, 5.566, 20.268], [2.377, 6.82, 21.849], [7.45, 4.39, 18.542], [2.377, 1.567, 21.845], [4.149, 2.803, 16.556], [9.378, 1.57, 21.846], [3.878, 5.35, 14.341], [0.573, 8.307, 16.7], [0.624, 7.967, 22.272], [0.628, 4.155, 20.752], [9.408, 5.867, 18.166], [7.561, 6.934, 18.093], [2.38, 0.32, 20.257], [9.257, 9.442, 16.731], [2.441, 5.669, 18.191], [4.124, 2.714, 22.273], [7.666, 3.064, 16.916], [4.157, 8.322, 16.969], [9.381, 3.039, 20.459], [7.621, 0.277, 22.215], [2.018, 1.657, 16.288], [0.634, 5.527, 22.221], [0.627, 9.406, 20.744], [0.595, 9.651, 18.52], [2.382, 5.57, 20.265], [2.376, 8.295, 20.463], [9.378, 5.566, 20.268], [7.63, 5.526, 22.223], [5.608, 4.324, 16.511], [5.917, 0.483, 18.125], [5.876, 0.317, 20.259], [4.129, 7.964, 22.271], [5.879, 6.818, 21.85], [0.638, 4.626, 12.436], [6.042, 1.831, 16.577], [9.378, 6.822, 21.847], [2.505, 6.848, 16.416], [9.35, 4.341, 16.906], [5.876, 1.569, 21.843], [7.63, 4.156, 20.75], [4.128, 5.524, 22.227], [5.984, 9.369, 16.758], [9.517, 6.881, 16.34], [4.172, 4.427, 18.654], [7.659, 8.55, 17.192], [7.664, 4.64, 15.045], [0.615, 4.684, 15.223], [2.473, 1.403, 14.387], [9.386, 5.501, 15.065], [7.633, -0.789, 18.675], [0.908, 8.29, 14.744], [2.889, 8.247, 10.078], [2.282, 5.434, 15.158]]}, "run_times": ["melt and quench of 2 cells with the learned potential PET-MAD, 64 runs (154 atoms): 1,950 to 4,652 s each on 4 vCPUs (AMD EPYC, Intel Xeon).", "r²SCAN relaxation, 128 runs (154 atoms): 86 to 663 s each on 16 vCPUs (AMD EPYC, Intel Xeon).", "HSE06 single point, 4 runs (154 atoms): 330 to 685 s each on 16 vCPUs (AMD EPYC, Intel Xeon)."]}